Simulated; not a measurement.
{"material": "amorphous La₀.₆Zr₀.₄O₁.₇ on Si", "family": "amorphous insulators on silicon, germanium and other cubic channels", "design": {"channel": "Si", "host": "La", "guest": "Zr", "share": 0.4, "nitrogen": 0}, "what": "one cell of amorphous La₀.₆Zr₀.₄O₁.₇", "formula": "La22Zr15O63", "method": "Quenched from the melt with the learned potential PET-MAD, which also gave the vibrations, and relaxed with its cell in r²SCAN (our DFT code). The gap with vibrations is from one snapshot, so its difference from the gap at rest is noisy. A gap is at Γ. It passes over one filled level for every 20 anions, and up to as many empty ones that are spread over fewer than ten atoms. The optical permittivity is from r²SCAN in VASP.", "check_against_measurements": {"summary": "This method failed its check, against internal photoemission from one group on 12 channels and photoemission from seven groups on silicon. Between channels, a change in the insulator's conduction edge over the channel's valence edge was 0.68 eV off (root mean square), where 0.5 was allowed and predicting no change gives 0.70. A change of insulator was 0.69 eV off for electrons, against 0.64, and 0.87 for holes, against 0.92. Without silica, both were about twice as far off as predicting no change. Against internal photoemission, the conduction edges of insulators other than silica lay 0.5 eV too low on silicon, on average, and 0.5 eV too high on germanium. Barriers for holes were 0.7 eV too high on average, and Al₂O₃'s and HfO₂'s on silicon 0.9 to 2.3 eV too high. Nine of the alloy channels weren't compared, SiGe among them. The channel's gap, which the barrier for electrons subtracts, is unchecked, as are the density, the permittivity and the bonds.", "properties": {}}, "caveats": ["By our own rule, a cell is partly crystallised if its cations' strongest Bragg peak is over half a perfect crystal's. Glassy ones have 0.15 to 0.4 of it, and some lie between.", "The hybrid's gaps of these glasses can miss those of real films by about 2 eV either way. Silica's is 9.9 eV against a measured 8.9 (Afanas'ev and Stesmans, 2000)."], "quench_ps": 13.8, "partly_crystallised": false, "density_g_cm3": 5.721, "optical_permittivity_zz": 4.239, "gap_ev": {"r2scan": 4.238, "hse06": 5.31, "dielectric_dependent_pbe0": 5.939, "dielectric_dependent_pbe0_with_vibrations": 5.66}, "cations": {"La": {"anions_around": 6.955, "median_bond_angstrom": 2.491}, "Zr": {"anions_around": 5.933, "median_bond_angstrom": 2.095}}, "largest_force_left_ev_angstrom": 0.037, "structure_from_learned_potential": {"lattice_angstrom": [[11.561, 0.0, 0.0], [0.0, 11.561, 0.0], [0.0, 0.0, 11.561]], "sites_fractional": [["O", 0.0451, 0.88, 0.8878], ["La", 0.059, 0.4466, 0.3783], ["La", 0.313, 0.257, 0.3467], ["La", 0.1049, 0.4107, 0.0214], ["O", 0.9765, 0.1086, 0.5449], ["O", 0.7408, 0.4144, 0.8745], ["O", 0.4564, 0.9235, 0.2521], ["La", 0.8005, 0.7211, 0.4382], ["La", 0.0585, 0.0898, 0.8627], ["Zr", 0.5782, 0.3429, 0.8083], ["O", 0.9402, 0.7415, 0.0464], ["O", 0.8595, 0.521, 0.3183], ["La", 0.3474, 0.089, 0.6792], ["Zr", 0.5609, 0.8802, 0.7105], ["O", 0.6972, 0.9591, 0.7899], ["O", 0.8155, 0.587, 0.5813], ["O", 0.7887, 0.1752, 0.2305], ["O", 0.4298, 0.3882, 0.4754], ["La", 0.3162, 0.4282, 0.6704], ["O", 0.1137, 0.4085, 0.5844], ["Zr", 0.3059, 0.9037, 0.3381], ["La", 0.7912, 0.1164, 0.6838], ["O", 0.6163, 0.5848, 0.4142], ["O", 0.2648, 0.4902, 0.3454], ["O", 0.3762, 0.9408, 0.49], ["Zr", 0.6887, 0.4919, 0.2812], ["O", 0.4952, 0.4969, 0.7725], ["Zr", 0.9193, 0.6115, 0.166], ["O", 0.1831, 0.702, 0.9959], ["La", 0.7914, 0.9775, 0.1614], ["O", 0.2464, 0.2021, 0.5312], ["O", 0.6878, 0.3683, 0.655], ["Zr", 0.0969, 0.8464, 0.0463], ["O", 0.9948, 0.9522, 0.151], ["O", 0.5988, 0.0991, 0.1031], ["O", 0.0007, 0.0746, 0.3161], ["O", 0.8265, 0.0627, 0.9754], ["La", 0.6166, 0.5931, 0.6336], ["O", 0.2547, 0.0661, 0.2511], ["O", 0.3999, 0.8038, 0.0534], ["O", 0.3026, 0.4822, 0.0509], ["Zr", 0.031, 0.9337, 0.5988], ["Zr", 0.8796, 0.1723, 0.3998], ["O", 0.1936, 0.2338, 0.7619], ["O", 0.9379, 0.3158, 0.4623], ["O", 0.4564, 0.2695, 0.6991], ["La", 0.8403, 0.8431, 0.8715], ["O", 0.5124, 0.1534, 0.36], ["O", 0.1269, 0.2793, 0.2479], ["La", 0.2624, 0.6381, 0.1811], ["O", 0.3494, 0.7247, 0.3605], ["O", 0.1538, 0.0225, 0.6851], ["Zr", 0.0275, 0.888, 0.3246], ["O", 0.1792, 0.0188, 0.0311], ["O", 0.5496, 0.0429, 0.6234], ["O", 0.9159, 0.8896, 0.463], ["O", 0.4919, 0.5488, 0.2313], ["O", 0.9527, 0.7358, 0.2955], ["O", 0.1762, 0.8294, 0.2201], ["La", 0.8141, 0.2778, 0.0148], ["O", 0.7339, 0.6285, 0.1625], ["O", 0.6003, 0.7283, 0.8003], ["O", 0.6273, 0.8065, 0.5664], ["O", 0.0457, 0.4704, 0.8486], ["O", 0.4436, 0.301, 0.1963], ["La", 0.7272, 0.5885, 0.9542], ["Zr", 0.4241, 0.5491, 0.4005], ["La", 0.5781, 0.2601, 0.5276], ["Zr", 0.0988, 0.1199, 0.1729], ["O", 0.4937, 0.32, 0.9554], ["La", 0.0773, 0.6645, 0.8176], ["Zr", 0.0923, 0.2357, 0.6163], ["O", 0.9473, 0.2376, 0.7424], ["La", 0.8861, 0.4471, 0.7092], ["O", 0.0815, 0.5442, 0.1887], ["La", 0.5624, 0.7553, 0.167], ["O", 0.1517, 0.896, 0.4463], ["O", 0.6679, 0.3376, 0.3596], ["La", 0.2814, 0.7591, 0.5856], ["O", 0.6952, 0.8556, 0.2986], ["O", 0.4745, 0.0146, 0.8848], ["La", 0.4047, 0.6813, 0.8801], ["O", 0.6564, 0.3822, 0.1342], ["O", 0.8618, 0.6483, 0.8156], ["O", 0.6795, 0.193, 0.85], ["O", 0.2613, 0.6151, 0.7471], ["O", 0.9174, 0.9697, 0.7271], ["O", 0.4135, 0.6038, 0.5653], ["Zr", 0.6032, 0.2288, 0.2296], ["O", 0.5335, 0.5884, 0.0092], ["O", 0.3909, 0.843, 0.7293], ["O", 0.7386, 0.1171, 0.4816], ["La", 0.385, 0.0018, 0.0713], ["Zr", 0.4679, 0.4343, 0.0784], ["La", 0.578, 0.9657, 0.4291], ["O", 0.0836, 0.7725, 0.6433], ["O", 0.6785, 0.8773, 0.0244], ["O", 0.8982, 0.4674, 0.0602], ["O", 0.0264, 0.2153, 0.0358], ["Zr", 0.6369, 0.0453, 0.9345]]}, "structure_after_r2scan": {"lattice_angstrom": [[11.558, 0.131, 0.092], [0.131, 11.317, 0.154], [0.092, 0.154, 12.058]], "sites_fractional": [["O", 0.0519, 0.8819, 0.8974], ["La", 0.0418, 0.4272, 0.3724], ["La", 0.3175, 0.2583, 0.3467], ["La", 0.096, 0.4193, 0.0288], ["O", 0.9771, 0.127, 0.5535], ["O", 0.7404, 0.4226, 0.8707], ["O", 0.4631, 0.9324, 0.2377], ["La", 0.8041, 0.722, 0.434], ["La", 0.0475, 0.0977, 0.8802], ["Zr", 0.5814, 0.349, 0.8044], ["O", 0.9119, 0.7699, 0.0588], ["O", 0.8529, 0.5373, 0.3199], ["La", 0.3551, 0.0919, 0.7193], ["Zr", 0.5737, 0.8823, 0.6955], ["O", 0.6889, 0.9665, 0.7874], ["O", 0.8145, 0.588, 0.5835], ["O", 0.7477, 0.0943, 0.2885], ["O", 0.4349, 0.3966, 0.4841], ["La", 0.3275, 0.4412, 0.6593], ["O", 0.0586, 0.3961, 0.5826], ["Zr", 0.3157, 0.8959, 0.3282], ["La", 0.7977, 0.132, 0.696], ["O", 0.6164, 0.5826, 0.4111], ["O", 0.2706, 0.4882, 0.3451], ["O", 0.3946, 0.9095, 0.469], ["Zr", 0.6864, 0.4853, 0.2821], ["O", 0.4946, 0.5042, 0.7598], ["Zr", 0.9094, 0.6203, 0.1697], ["O", 0.1435, 0.686, 0.0177], ["La", 0.787, 0.9458, 0.1544], ["O", 0.2496, 0.2383, 0.5385], ["O", 0.6899, 0.3582, 0.6589], ["Zr", 0.0813, 0.8489, 0.0564], ["O", 0.9918, 0.9662, 0.1605], ["O", 0.6479, 0.1227, 0.0879], ["O", 0.0212, 0.0787, 0.3247], ["O", 0.84, 0.0524, 0.9545], ["La", 0.6202, 0.5903, 0.6205], ["O", 0.2559, 0.063, 0.2495], ["O", 0.3869, 0.7975, 0.0486], ["O", 0.3054, 0.4732, 0.0604], ["Zr", 0.0327, 0.9383, 0.5959], ["Zr", 0.8732, 0.1361, 0.4087], ["O", 0.1931, 0.2161, 0.7741], ["O", 0.9046, 0.2967, 0.3724], ["O", 0.456, 0.2763, 0.7064], ["La", 0.844, 0.8525, 0.8665], ["O", 0.5056, 0.1525, 0.3687], ["O", 0.1404, 0.2857, 0.2371], ["La", 0.2516, 0.6276, 0.1811], ["O", 0.3746, 0.7192, 0.3163], ["O", 0.1693, 0.0198, 0.6554], ["Zr", 0.0367, 0.8939, 0.3251], ["O", 0.1724, 0.0247, 0.037], ["O", 0.5316, 0.0431, 0.6187], ["O", 0.9205, 0.9087, 0.4585], ["O", 0.5041, 0.5271, 0.2337], ["O", 0.9431, 0.7549, 0.2862], ["O", 0.1769, 0.8298, 0.2161], ["La", 0.799, 0.2745, 0.0044], ["O", 0.7269, 0.6231, 0.1581], ["O", 0.6074, 0.725, 0.7883], ["O", 0.6404, 0.8072, 0.5598], ["O", 0.0624, 0.4722, 0.8489], ["O", 0.4472, 0.2774, 0.1875], ["La", 0.7333, 0.5957, 0.956], ["Zr", 0.426, 0.5529, 0.3958], ["La", 0.5744, 0.2527, 0.5318], ["Zr", 0.1008, 0.1274, 0.1773], ["O", 0.5073, 0.3302, 0.9537], ["La", 0.0891, 0.6708, 0.8242], ["Zr", 0.1023, 0.2275, 0.629], ["O", 0.9509, 0.2411, 0.7574], ["La", 0.9012, 0.4562, 0.7172], ["O", 0.0664, 0.5405, 0.2018], ["La", 0.5458, 0.743, 0.1713], ["O", 0.1628, 0.8809, 0.4394], ["O", 0.6574, 0.3291, 0.357], ["La", 0.2852, 0.7836, 0.5978], ["O", 0.6881, 0.8342, 0.2971], ["O", 0.464, 0.0454, 0.901], ["La", 0.4228, 0.6848, 0.8753], ["O", 0.6686, 0.3667, 0.1425], ["O", 0.8778, 0.6534, 0.8221], ["O", 0.681, 0.1969, 0.8525], ["O", 0.274, 0.6282, 0.751], ["O", 0.9255, 0.9695, 0.7241], ["O", 0.4028, 0.6182, 0.5502], ["Zr", 0.6082, 0.2153, 0.2372], ["O", 0.5355, 0.585, 0.0114], ["O", 0.4036, 0.861, 0.7355], ["O", 0.7355, 0.1139, 0.5141], ["La", 0.3711, 0.9984, 0.0719], ["Zr", 0.4712, 0.4251, 0.0825], ["La", 0.5876, 0.9653, 0.4184], ["O", 0.085, 0.7761, 0.6453], ["O", 0.6616, 0.8792, 0.0161], ["O", 0.8973, 0.4868, 0.0541], ["O", 0.0143, 0.2225, 0.0439], ["Zr", 0.6317, 0.0454, 0.9358]]}, "run_times": ["r²SCAN and HSE06 on the channel's crystal in our DFT code (8 atoms): 26 s on 16 vCPUs (Intel Xeon).", "melt, quench and vibrations of the glass with PET-MAD, 6 runs (100 atoms): 2,197 to 2,716 s each on 4 vCPUs (AMD EPYC).", "r²SCAN relaxation of the glass in our DFT code, 6 runs (100 atoms): 167 to 1,066 s each on 16 vCPUs (AMD EPYC, Intel Xeon).", "levels of the glass in our DFT code, once with HSE06 and twice with dielectric-dependent PBE0, 6 runs (100 atoms): 274 to 711 s each on 16 vCPUs (AMD EPYC, Intel Xeon).", "melt and quench of the insulator on the channel with PET-MAD, 10 runs (212 atoms): 546 to 983 s each on 16 vCPUs (AMD EPYC, Intel Xeon).", "r²SCAN relaxation of the stack in our DFT code, 10 runs (212 atoms): 111 to 246 s each on 16 vCPUs (AMD EPYC, Intel Xeon)."]}